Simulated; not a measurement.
{"formula": "Sr2Sn2Bi", "space_group": "Cmmm", "property": "Bader charges", "method": {"name": "r²SCAN+rVV10, with Bader's analysis of the density", "program": "our DFT code", "known_error": "In our tests on over 100 crystals, our DFT code's and VASP's mean charges of an element differed by 0.01 e in the median, and by about 0.3 e at most, in perchlorates, where our DFT code's match a calculation with all the electrons."}, "notes": ["A Bader charge is not an oxidation state: in a salt it's usually smaller, and in an alloy it also counts how the atoms share the space.", "Our own script averages the atoms' charges, and gives any maximum of the density on a bond between two like atoms of a non-metal or metalloid to those atoms.", "Electrons between the atoms, as in an electride, count as an atom's unless the density has a maximum there.", "The values leave out spin–orbit coupling."], "structure": {"cell": {"a": 4.526, "b": 15.905, "c": 4.6}, "sites": [["Sr", "4i", 0, 0.122, 0], ["Sn", "4j", 0, 0.3039, 0.5], ["Bi", "2c", 0.5, 0, 0.5]], "relaxed_in": "r²SCAN+rVV10", "starting_structure": "a calculated one from the Alexandria database"}, "values": {"mean_charges_e": {"Sr": 1.36, "Sn": -0.83, "Bi": -1.07}, "mean_basin_volumes_Å3": {"Sr": 21.8, "Sn": 36.7, "Bi": 48.7}}, "ground_state": {"method": "r²SCAN+rVV10", "program": "our DFT code", "energy_above_hull_meV_per_atom": 63, "magnetic_order": "none"}, "notes_on_the_results": {"notes": ["The remaining notes are on the crystal's structure and ground state.", "Another structure of this formula, one from Alexandria in space group P4/mbm, lies 5 meV per atom below the crystal."]}, "run_times": {"this_property": ["Our DFT code, r²SCAN+rVV10 single point with Bader charges (5 atoms, 576 k-points): 47 s on 4 vCPUs (Intel Xeon)."]}}